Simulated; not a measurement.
{"formula": "ThMg3Rh4", "space_group": "R-3m", "property": "orbital make-up of the electronic states", "method": {"name": "r²SCAN, with Löwdin's projections of the states", "program": "our DFT code", "known_error": "In our tests on 61 crystals, our DFT code and VASP agreed within 0.05 eV on a centre and 1 point on a share nine times in ten, but another choice of orbitals often changes a share by 10 to 60% of itself, and typically moves a centre by 0.1 eV, or by 0.3 for an early metal's d and 0.7 for a metal's p."}, "notes": ["Our DFT code projects the states on free atoms' orbitals, made orthogonal by Löwdin's method, and our own script averages over energy, so counts and shares are approximate.", "A shell's centre is the mean energy of the middle 80% of its filled states, over all its element's atoms, and its marks are the means around their 10% and 90% points. Its count includes its share of the bonds, so a formally empty shell has one too.", "Energies are from the Fermi level, and states are counted down to −12 eV, or −17 for Th 6d. A shell may have gaps between its marks, so its centre is a mean and needn't be a level. Weight in a distant band can pull a mark far out, and the centre too.", "Densities of states are of both spins, and are converged to about 5%, except beside narrow peaks and in dips. Those at the Fermi level are averaged over about 0.1 eV, so beside a steep edge they take in its tail.", "The rest of the states lies in shells that aren't named, such as most elements' outer s, or in no orbital, as between the atoms. Most metals' empty p shells aren't projected on, so their neighbours' counts and shares take in part of that weight.", "The d shell of Th is wide enough to take in part of the neighbours' states, so its weight in the filled states and at the Fermi level can be too high.", "The f shell of Th is empty in the free atom, so its count is mixed in from other states, and its weight in the filled states and at the Fermi level depends much on the projection.", "These states are calculated without spin–orbit coupling, which would split Th 5f and Th 6d."], "structure": {"cell": {"a": 4.56, "c": 22.361}, "sites": [["Th", "3a", 0, 0, 0], ["Mg", "3b", 0, 0, 0.5], ["Mg", "6c", 0, 0, 0.2404], ["Rh", "6c", 0, 0, 0.123], ["Rh", "6c", 0, 0, 0.3789]], "relaxed_in": "r²SCAN", "starting_structure": "a calculated one from the Alexandria database"}, "values": {"filled_shells": {"Th 6d": {"electrons_per_atom": 3.0, "centre_eV": -3.29, "lower_mark_eV": -4.7, "upper_mark_eV": -1.3}, "Th 5f": {"electrons_per_atom": 0.8, "centre_eV": -2.29, "lower_mark_eV": -3.6, "upper_mark_eV": -1.0}, "Rh 4d": {"electrons_per_atom": 8.6, "centre_eV": -2.35, "lower_mark_eV": -3.8, "upper_mark_eV": -1.1}}, "states_at_the_fermi_level_per_eV_per_atom": 0.3, "mean_states_per_eV_per_atom_in_ranges_from_the_fermi_level": {"−1.5 to 0 eV": 0.79, "−0.3 to 0 eV": 0.38, "0 to 0.3 eV": 0.24, "0 to 1.5 eV": 0.41}, "shares_at_the_fermi_level_percent": {"Rh 4d": 46, "Th 6d": 13, "Th 5f": 3, "the rest": 39}, "states_at_the_fermi_level_per_eV_per_atom_of_its_element": {"Th 6d": 0.3, "Th 5f": 0.068, "Rh 4d": 0.28}}, "ground_state": {"method": "r²SCAN", "program": "our DFT code", "energy_above_hull_meV_per_atom": 0, "magnetic_order": "none"}, "notes_on_the_results": {"notes": ["Within 1.5 eV of the Fermi level the density of states, per eV and atom and averaged over about 0.1 eV, is highest (2.23) at −1.45 eV. Within 1.5 eV of the Fermi level it is lowest (0.22) at +0.20 eV."]}, "run_times": {"this_property": ["Our DFT code, r²SCAN single point with density of states (8 atoms, 9×9×9 k-mesh, 17×17×17 k-mesh for the density of states): 14 s on 16 vCPUs (AMD EPYC)."]}}